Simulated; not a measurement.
{"material": "amorphous Hf₇₁Ta₁₂Al₁₀Zr₇ oxide", "nominal_atomic_percent": {"Al": 3.32, "Hf": 23.59, "O": 66.78, "Ta": 3.99, "Zr": 2.33}, "how_its_cells_were_made": "The learned potential PET-MAD-S 1.6 cooled 6 melts of about 100 atoms (starting temperature 4200 to 4500 K) at 93 to 98 K/ps, with its pressure corrected to DFT's, to 45% of their starting temperature, and then to 300 K in a few ps. VASP, in r²SCAN+rVV10 without spin, then relaxed each glass's atoms and volume at 0 K. Springs kept the hot anions from pairing. So fast a quench leaves more disorder than a real glass has, and the composition may really crystallise or unmix.", "cell": "Number 4 of 6. One cell's values scatter about the glass's.", "atoms_in_the_cell": {"Al": 4, "Hf": 24, "O": 68, "Ta": 4, "Zr": 2}, "structure": {"method": "A learned potential's quench, last relaxed in r²SCAN+rVV10 by our DFT code.", "cubic_cell_side_angstrom": 10.742, "positions_angstrom": {"Al": [[6.23, 5.57, 10.15], [4.66, 3.53, 10.39], [4.9, 9.74, 7.14], [1.86, 2.77, 7.2]], "Hf": [[8.85, 7.13, 9.67], [2.22, 7.35, 6.2], [10.24, 4.88, 7.61], [3.34, 5.12, 8.21], [0.07, 5.35, 4.54], [7.67, 10.57, 3.21], [7.63, 1.0, 7.18], [9.54, 9.38, 0.8], [8.47, 3.38, 10.19], [4.31, 4.64, 5.09], [3.46, 5.42, 2.06], [1.65, 8.66, 9.15], [3.66, 0.42, 9.77], [0.53, 1.21, 9.74], [0.99, 4.47, 10.52], [2.62, 0.03, 5.04], [2.74, 2.24, 2.4], [5.19, 8.18, 4.15], [8.0, 6.85, 2.68], [10.49, 1.93, 4.94], [10.18, 2.33, 1.95], [0.16, 8.59, 3.74], [6.5, 3.32, 2.18], [6.99, 10.68, 10.07]], "O": [[9.08, 9.09, 2.89], [1.34, 2.54, 0.8], [8.34, 9.27, 9.81], [9.05, 5.27, 5.62], [5.84, 8.47, 6.33], [3.37, 3.64, 6.68], [3.75, 6.12, 6.39], [4.91, 1.87, 9.93], [4.41, 6.19, 3.72], [0.33, 3.49, 6.21], [10.47, 5.72, 9.44], [3.29, 0.49, 1.37], [3.44, 8.84, 5.43], [8.36, 3.79, 7.76], [6.32, 7.99, 2.2], [6.44, 1.44, 2.94], [6.17, 10.61, 8.11], [9.89, 6.67, 3.4], [4.33, 3.47, 1.57], [7.98, 5.31, 9.97], [5.19, 9.95, 10.6], [10.33, 2.91, 9.26], [7.91, 1.53, 9.22], [4.91, 5.96, 0.71], [1.15, 8.81, 7.11], [7.71, 10.45, 1.2], [3.84, 8.33, 2.32], [4.45, 0.38, 6.08], [3.54, 9.73, 8.32], [2.45, 6.94, 8.4], [3.74, 1.32, 3.93], [6.47, 7.33, 9.91], [10.21, 0.62, 0.63], [1.11, 1.61, 3.32], [9.71, 8.36, 5.54], [9.29, 1.05, 3.36], [5.16, 4.78, 8.97], [1.63, 1.39, 6.1], [6.37, 3.82, 0.18], [2.02, 9.73, 3.4], [3.01, 8.25, 0.04], [3.05, 4.28, 10.17], [8.48, 2.75, 5.05], [1.45, 7.07, 4.32], [2.85, 4.09, 3.57], [8.16, 2.49, 1.29], [1.45, 4.25, 8.31], [5.54, 3.27, 4.18], [0.07, 10.47, 8.52], [0.66, 6.03, 6.42], [1.67, 5.57, 1.33], [9.63, 1.01, 6.61], [8.7, 6.7, 7.7], [7.35, 5.0, 2.7], [8.39, 9.64, 7.19], [7.18, 7.52, 4.44], [2.25, 1.69, 8.74], [0.35, 10.33, 5.02], [8.79, 7.41, 0.94], [0.62, 8.82, 1.68], [10.63, 8.26, 9.97], [7.26, 0.35, 5.25], [10.45, 3.64, 3.56], [6.15, 5.2, 5.84], [5.63, 10.06, 3.83], [6.3, 2.35, 6.44], [9.97, 4.0, 0.76], [1.82, 10.36, 10.43]], "Ta": [[10.25, 9.9, 6.74], [5.59, 1.34, 4.77], [2.47, 9.47, 1.55], [7.61, 4.02, 6.05]], "Zr": [[7.82, 7.83, 6.32], [5.14, 8.03, 0.57]]}}, "density": {"method": "The volume that VASP's r²SCAN+rVV10 gave after the learned potential's quench.", "known_error": "It was 4% from the measured density (root mean square) in 45 oxide glasses and dense films.", "g_per_cm3": 8.56}, "thermal_conductivity": {"method": "Calculated by the harmonic theory of Allen and Feldman, in r²SCAN+rVV10 without spin, by our plane-wave PAW DFT code. That relaxed the cell's atoms again at its volume, to 0.003 eV/Å, and found its force constants by perturbation theory, at 500 eV and Γ. They were interpolated to 4×4×4 wavevectors, with the long-ranged forces of the Born charges. A mode's diffusivity sums its couplings to the others by the heat flux, and we gave that sum's delta function a Gaussian's standard deviation of 1.1 meV, which is four spacings of the lower half of the modes. The modes have Bose–Einstein statistics, and the structure is frozen at every temperature. Anharmonicity, the long free paths of sound waves, any electrons' heat and a film's interfaces are left out.", "known_error": "It usually reads low, and it failed its check on films. For about 55 bulk oxide glasses at room temperature, it gave a median 0.8 of the measured value, and 0.65 to 1.1 for eight in ten. About a quarter of those were measured as diffusivities, which we multiplied by our own heat capacities. For 19 oxide and nitride films the median was 0.8 too, but that range was 0.5 to 1.6, and it predicted the changes between one laboratory's films no better than assuming none. In–Zn and In–Ga–Zn oxides read 0.45 to 0.75, and no oxide of Hf or Zr could be checked. Other temperatures are nearly unchecked, and the cold values can be much lower still, as Si₃N₄'s was at 100 K.", "at_300_k_w_per_m_k": 0.824, "along_x_y_and_z_at_300_k_w_per_m_k": [0.788, 0.827, 0.857], "by_temperature_w_per_m_k": {"100 K": 0.396, "150 K": 0.552, "200 K": 0.671, "250 K": 0.759, "300 K": 0.824, "400 K": 0.906, "500 K": 0.953, "600 K": 0.981}}, "dielectric_response": {"method": "Perturbation theory in r²SCAN+rVV10 by our DFT code, on a shifted 2×2×2 mesh, with the ions' part from the harmonic modes at Γ. One soft mode can dominate that part in a cell.", "known_error": "These weren't themselves checked against measurements. In 356 oxide cells both constants were a median 2% above those of a method in VASP, whose static constant erred by about 25% against measured oxides. That one was 1.6 to 1.8 times too high for five of nine films with much La or Zr, and only 0.4 to 0.6 of the four highest measured constants, those of Nb₂O₅, SrTa₂O₆, LaLuO₃ and a bismuth borate.", "electronic_dielectric_constant": 4.29, "static_dielectric_constant": 18.8, "mean_born_charges_e": {"Al": 3.12, "Hf": 5.05, "O": -2.44, "Ta": 5.53, "Zr": 5.01}}, "run_times": ["r²SCAN+rVV10 relaxation, perturbation theory with a field and Allen–Feldman sums in our DFT code (102 atoms): 820 s on 16 vCPUs (AMD EPYC)."]}